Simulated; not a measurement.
{"material": "amorphous Y₀.₅Zr₀.₅O₁.₅N₀.₁₇ on GaN", "family": "amorphous insulators on GaN and silicon carbide", "design": {"channel": "GaN", "host": "Zr", "guest": "Y", "share": 0.5, "nitrogen": 0.1}, "what": "one periodic stack of amorphous Y₀.₅Zr₀.₅O₁.₅N₀.₁₇ and GaN(0001), with two interfaces", "formula": "Ga120Y20Zr20H18N128O67", "method": "Quenched from the melt with the learned potential PET-MAD, and partly relaxed in r²SCAN with the channel's inner planes held. The barriers use this stack's line-up, HSE06 edges for the channel, and dielectric-dependent PBE0 edges for the vibrating glass. The channel is two mirrored halves, whose backs are capped with hydrogen and face each other across a gap.", "check_against_measurements": {"summary": "Barriers for holes were compared with 18 photoemission values from three groups, mostly of simple oxides on GaN. A change of insulator within one group's values was 0.63 eV off, against 1.03 eV for predicting no change, but among the metal oxides alone it was hardly better than predicting no change. Barriers for electrons failed the same check (1.6 eV off, no better than no change), and oxynitrides, the interface's own dipole and the other properties are unchecked.", "properties": {"barrier for holes": {"bar": "missed, with an error in a change of 0.63 eV, where 0.5 was allowed and predicting no change gives 1.03", "least_change_taken_as_resolved": "0.65 eV"}}, "failed": {"barrier for electrons": "an error in a change of 1.63 eV, against a bar of 0.50 and 1.60 for predicting no change"}}, "known_limit": "Against 12 measured cases on GaN and SiC, ten of this method's conduction edges were within about 0.8 eV, as often high as low. MgO's was about 3 eV too low, and that of an oxide of Al and Ti 1.5 eV too high. So a change in the barrier for electrons between insulators was no better than predicting none.", "caveats": ["By our own rule, a cell is partly crystallised if its cations' strongest Bragg peak is over half a perfect crystal's. Glassy ones have 0.15 to 0.4 of it, and some lie between.", "The hybrid's gaps of these glasses can miss those of real films by about 2 eV either way. Silica's is 9.9 eV against a measured 8.9 (Afanas'ev and Stesmans, 2000), and MgO's barriers on GaN are 2.3 eV for holes and 0.1 for electrons, against a measured 1.2 and 2.8 (Supardan and colleagues, 2019)."], "against_photoemission": "This very pair wasn't compared. In the check's ZrO₂ on GaN, the insulator's conduction edge over the channel's valence edge is 0.32 eV below one group's measured value, and the barrier for holes is 0.75 eV above one group's measured value. Nitrogen moves the valence edge, and this design may miss by another amount.", "quench_ps": 13.8, "partly_crystallised": false, "strongest_bragg_peak_of_the_cations": 0.485, "barriers_ev": {"electrons": 1.375, "holes": 0.404}, "r2scan_gap_at_one_k_point_ev": 2.267, "largest_force_left_ev_angstrom": 0.02, "structure_from_learned_potential": {"lattice_angstrom": [[9.567, 5.524, 0.0], [-9.567, 5.524, 0.0], [0.0, 0.0, 45.116]], "sites_fractional": [["Ga", 0.9995, 0.5051, 0.6226], ["Ga", 0.1692, 0.8431, 0.6209], ["Ga", 0.0009, 0.0086, 0.6169], ["Ga", 0.1648, 0.3406, 0.6225], ["Ga", 0.3307, 0.6722, 0.6213], ["Ga", 0.3351, 0.1718, 0.621], ["Ga", 0.4973, 0.5046, 0.6209], ["Ga", 0.671, 0.8345, 0.6195], ["Ga", 0.5025, 0.0007, 0.6223], ["Ga", 0.6687, 0.3402, 0.6233], ["Ga", 0.8361, 0.6689, 0.6212], ["Ga", 0.8293, 0.1659, 0.623], ["N", 0.1629, 0.6715, 0.6076], ["N", 0.3379, 0.0065, 0.6072], ["N", 0.1711, 0.177, 0.6071], ["N", 0.3296, 0.5042, 0.6072], ["N", 0.5016, 0.8336, 0.6073], ["N", 0.5018, 0.3381, 0.608], ["N", 0.6687, 0.6663, 0.6072], ["N", 0.8317, 0.0056, 0.6057], ["N", 0.6667, 0.1722, 0.6087], ["N", 0.8346, 0.503, 0.6077], ["N", 0.0002, 0.8382, 0.6069], ["N", 0.996, 0.3358, 0.6087], ["Ga", 0.1658, 0.6668, 0.5643], ["Ga", 0.3343, 0.0009, 0.5642], ["Ga", 0.1685, 0.1692, 0.5638], ["Ga", 0.3326, 0.5004, 0.5642], ["Ga", 0.4998, 0.8333, 0.5642], ["Ga", 0.5008, 0.3339, 0.5646], ["Ga", 0.667, 0.6662, 0.5639], ["Ga", 0.8324, 0.0012, 0.5632], ["Ga", 0.6668, 0.1676, 0.565], ["Ga", 0.8335, 0.4999, 0.5644], ["Ga", 0.0001, 0.833, 0.5637], ["Ga", 0.9992, 0.3334, 0.5649], ["N", 0.0, 0.5, 0.5501], ["N", 0.1667, 0.8333, 0.5501], ["N", 0.0, 0.0, 0.5501], ["N", 0.1667, 0.3333, 0.5501], ["N", 0.3333, 0.6667, 0.5501], ["N", 0.3333, 0.1667, 0.5501], ["N", 0.5, 0.5, 0.5501], ["N", 0.6667, 0.8333, 0.5501], ["N", 0.5, 0.0, 0.5501], ["N", 0.6667, 0.3333, 0.5501], ["N", 0.8333, 0.6667, 0.5501], ["N", 0.8333, 0.1667, 0.5501], ["Ga", 0.0, 0.5, 0.5068], ["Ga", 0.1667, 0.8333, 0.5068], ["Ga", 0.0, 0.0, 0.5068], ["Ga", 0.1667, 0.3333, 0.5068], ["Ga", 0.3333, 0.6667, 0.5068], ["Ga", 0.3333, 0.1667, 0.5068], ["Ga", 0.5, 0.5, 0.5068], ["Ga", 0.6667, 0.8333, 0.5068], ["Ga", 0.5, 0.0, 0.5068], ["Ga", 0.6667, 0.3333, 0.5068], ["Ga", 0.8333, 0.6667, 0.5068], ["Ga", 0.8333, 0.1667, 0.5068], ["N", 0.1667, 0.6667, 0.4926], ["N", 0.3333, 1.0, 0.4926], ["N", 0.1667, 0.1667, 0.4926], ["N", 0.3333, 0.5, 0.4926], ["N", 0.5, 0.8333, 0.4926], ["N", 0.5, 0.3333, 0.4926], ["N", 0.6667, 0.6667, 0.4926], ["N", 0.8333, 1.0, 0.4926], ["N", 0.6667, 0.1667, 0.4926], ["N", 0.8333, 0.5, 0.4926], ["N", 0.0, 0.8333, 0.4926], ["N", 1.0, 0.3333, 0.4926], ["Ga", 0.1667, 0.6667, 0.4492], ["Ga", 0.3333, 1.0, 0.4492], ["Ga", 0.1667, 0.1667, 0.4492], ["Ga", 0.3333, 0.5, 0.4492], ["Ga", 0.5, 0.8333, 0.4492], ["Ga", 0.5, 0.3333, 0.4492], ["Ga", 0.6667, 0.6667, 0.4492], ["Ga", 0.8333, 1.0, 0.4492], ["Ga", 0.6667, 0.1667, 0.4492], ["Ga", 0.8333, 0.5, 0.4492], ["Ga", 0.0, 0.8333, 0.4492], ["Ga", 1.0, 0.3333, 0.4492], ["N", 0.0, 0.5, 0.435], ["N", 0.1667, 0.8333, 0.435], ["N", 0.0, 0.0, 0.435], ["N", 0.1667, 0.3333, 0.435], ["N", 0.3333, 0.6667, 0.435], ["N", 0.3333, 0.1667, 0.435], ["N", 0.5, 0.5, 0.435], ["N", 0.6667, 0.8333, 0.435], ["N", 0.5, 0.0, 0.435], ["N", 0.6667, 0.3333, 0.435], ["N", 0.8333, 0.6667, 0.435], ["N", 0.8333, 0.1667, 0.435], ["Ga", 0.0, 0.5, 0.3916], ["Ga", 0.1667, 0.8333, 0.3916], ["Ga", 0.0, 0.0, 0.3916], ["Ga", 0.1667, 0.3333, 0.3916], ["Ga", 0.3333, 0.6667, 0.3916], ["Ga", 0.3333, 0.1667, 0.3916], ["Ga", 0.5, 0.5, 0.3916], ["Ga", 0.6667, 0.8333, 0.3916], ["Ga", 0.5, 0.0, 0.3916], ["Ga", 0.6667, 0.3333, 0.3916], ["Ga", 0.8333, 0.6667, 0.3916], ["Ga", 0.8333, 0.1667, 0.3916], ["N", 0.1667, 0.6667, 0.3774], ["N", 0.3333, 1.0, 0.3774], ["N", 0.1667, 0.1667, 0.3774], ["N", 0.3333, 0.5, 0.3774], ["N", 0.5, 0.8333, 0.3774], ["N", 0.5, 0.3333, 0.3774], ["N", 0.6667, 0.6667, 0.3774], ["N", 0.8333, 1.0, 0.3774], ["N", 0.6667, 0.1667, 0.3774], ["N", 0.8333, 0.5, 0.3774], ["N", 0.0, 0.8333, 0.3774], ["N", 1.0, 0.3333, 0.3774], ["H", 0.3333, 1.0, 0.3548], ["H", 0.1667, 0.1667, 0.3548], ["H", 0.3333, 0.5, 0.3548], ["H", 0.5, 0.8333, 0.3548], ["H", 0.6667, 0.6667, 0.3548], ["H", 0.6667, 0.1667, 0.3548], ["H", 0.8333, 0.5, 0.3548], ["H", 0.0, 0.8333, 0.3548], ["H", 1.0, 0.3333, 0.3548], ["Ga", 0.997, 0.5036, 1.0], ["Ga", 0.1603, 0.8315, 0.0013], ["Ga", 0.0037, 0.0026, 0.9998], ["Ga", 0.169, 0.3334, 0.9979], ["Ga", 0.3387, 0.6723, 0.0008], ["Ga", 0.3353, 0.1638, 0.0006], ["Ga", 0.4977, 0.4959, 0.0012], ["Ga", 0.6695, 0.8365, 0.9999], ["Ga", 0.5011, 0.0028, 0.0024], ["Ga", 0.6679, 0.3362, 0.0019], ["Ga", 0.8261, 0.6644, 0.0003], ["Ga", 0.8362, 0.1659, 0.0016], ["N", 0.1683, 0.6676, 0.0141], ["N", 0.3305, 0.9961, 0.0149], ["N", 0.1699, 0.1696, 0.0138], ["N", 0.3317, 0.5008, 0.0136], ["N", 0.504, 0.8371, 0.0146], ["N", 0.4991, 0.3294, 0.0154], ["N", 0.6619, 0.667, 0.0142], ["N", 0.836, 0.9998, 0.0147], ["N", 0.6703, 0.1694, 0.0149], ["N", 0.8328, 0.502, 0.0152], ["N", 0.9942, 0.8325, 0.0144], ["N", 0.0031, 0.3367, 0.0127], ["Ga", 0.167, 0.6668, 0.0575], ["Ga", 0.3327, 0.9996, 0.058], ["Ga", 0.1671, 0.1674, 0.0573], ["Ga", 0.3327, 0.4996, 0.0572], ["Ga", 0.5009, 0.8336, 0.0579], ["Ga", 0.4997, 0.3325, 0.0582], ["Ga", 0.6663, 0.6669, 0.0575], ["Ga", 0.8338, 0.9995, 0.0577], ["Ga", 0.6675, 0.1673, 0.0581], ["Ga", 0.8336, 0.5005, 0.0581], ["Ga", 0.9989, 0.8334, 0.0576], ["Ga", 0.0013, 0.3343, 0.057], ["N", 0.0, 0.5, 0.0718], ["N", 0.1667, 0.8333, 0.0718], ["N", 0.0, 0.0, 0.0718], ["N", 0.1667, 0.3333, 0.0718], ["N", 0.3333, 0.6667, 0.0718], ["N", 0.3333, 0.1667, 0.0718], ["N", 0.5, 0.5, 0.0718], ["N", 0.6667, 0.8333, 0.0718], ["N", 0.5, 0.0, 0.0718], ["N", 0.6667, 0.3333, 0.0718], ["N", 0.8333, 0.6667, 0.0718], ["N", 0.8333, 0.1667, 0.0718], ["Ga", 0.0, 0.5, 0.1151], ["Ga", 0.1667, 0.8333, 0.1151], ["Ga", 0.0, 0.0, 0.1151], ["Ga", 0.1667, 0.3333, 0.1151], ["Ga", 0.3333, 0.6667, 0.1151], ["Ga", 0.3333, 0.1667, 0.1151], ["Ga", 0.5, 0.5, 0.1151], ["Ga", 0.6667, 0.8333, 0.1151], ["Ga", 0.5, 0.0, 0.1151], ["Ga", 0.6667, 0.3333, 0.1151], ["Ga", 0.8333, 0.6667, 0.1151], ["Ga", 0.8333, 0.1667, 0.1151], ["N", 0.1667, 0.6667, 0.1293], ["N", 0.3333, 1.0, 0.1293], ["N", 0.1667, 0.1667, 0.1293], ["N", 0.3333, 0.5, 0.1293], ["N", 0.5, 0.8333, 0.1293], ["N", 0.5, 0.3333, 0.1293], ["N", 0.6667, 0.6667, 0.1293], ["N", 0.8333, 1.0, 0.1293], ["N", 0.6667, 0.1667, 0.1293], ["N", 0.8333, 0.5, 0.1293], ["N", 0.0, 0.8333, 0.1293], ["N", 1.0, 0.3333, 0.1293], ["Ga", 0.1667, 0.6667, 0.1727], ["Ga", 0.3333, 1.0, 0.1727], ["Ga", 0.1667, 0.1667, 0.1727], ["Ga", 0.3333, 0.5, 0.1727], ["Ga", 0.5, 0.8333, 0.1727], ["Ga", 0.5, 0.3333, 0.1727], ["Ga", 0.6667, 0.6667, 0.1727], ["Ga", 0.8333, 1.0, 0.1727], ["Ga", 0.6667, 0.1667, 0.1727], ["Ga", 0.8333, 0.5, 0.1727], ["Ga", 0.0, 0.8333, 0.1727], ["Ga", 1.0, 0.3333, 0.1727], ["N", 0.0, 0.5, 0.1869], ["N", 0.1667, 0.8333, 0.1869], ["N", 0.0, 0.0, 0.1869], ["N", 0.1667, 0.3333, 0.1869], ["N", 0.3333, 0.6667, 0.1869], ["N", 0.3333, 0.1667, 0.1869], ["N", 0.5, 0.5, 0.1869], ["N", 0.6667, 0.8333, 0.1869], ["N", 0.5, 0.0, 0.1869], ["N", 0.6667, 0.3333, 0.1869], ["N", 0.8333, 0.6667, 0.1869], ["N", 0.8333, 0.1667, 0.1869], ["Ga", 0.0, 0.5, 0.2303], ["Ga", 0.1667, 0.8333, 0.2303], ["Ga", 0.0, 0.0, 0.2303], ["Ga", 0.1667, 0.3333, 0.2303], ["Ga", 0.3333, 0.6667, 0.2303], ["Ga", 0.3333, 0.1667, 0.2303], ["Ga", 0.5, 0.5, 0.2303], ["Ga", 0.6667, 0.8333, 0.2303], ["Ga", 0.5, 0.0, 0.2303], ["Ga", 0.6667, 0.3333, 0.2303], ["Ga", 0.8333, 0.6667, 0.2303], ["Ga", 0.8333, 0.1667, 0.2303], ["N", 0.1667, 0.6667, 0.2445], ["N", 0.3333, 1.0, 0.2445], ["N", 0.1667, 0.1667, 0.2445], ["N", 0.3333, 0.5, 0.2445], ["N", 0.5, 0.8333, 0.2445], ["N", 0.5, 0.3333, 0.2445], ["N", 0.6667, 0.6667, 0.2445], ["N", 0.8333, 1.0, 0.2445], ["N", 0.6667, 0.1667, 0.2445], ["N", 0.8333, 0.5, 0.2445], ["N", 0.0, 0.8333, 0.2445], ["N", 1.0, 0.3333, 0.2445], ["H", 0.3333, 1.0, 0.2671], ["H", 0.1667, 0.1667, 0.2671], ["H", 0.3333, 0.5, 0.2671], ["H", 0.5, 0.8333, 0.2671], ["H", 0.6667, 0.6667, 0.2671], ["H", 0.6667, 0.1667, 0.2671], ["H", 0.8333, 0.5, 0.2671], ["H", 0.0, 0.8333, 0.2671], ["H", 1.0, 0.3333, 0.2671], ["N", 0.6027, 0.2428, 0.9033], ["Zr", 0.5678, 0.4586, 0.8152], ["Zr", 0.8941, 0.861, 0.6821], ["O", 0.8239, 0.2409, 0.8472], ["O", 0.9482, 0.8233, 0.9081], ["Y", 0.6514, 0.6959, 0.7443], ["O", 0.2057, 0.0455, 0.7769], ["O", 0.6797, 0.5449, 0.7152], ["O", 0.0096, 0.2118, 0.7192], ["O", 0.1315, 0.8258, 0.9607], ["Zr", 0.6352, 0.9355, 0.6879], ["O", 0.5045, 0.7434, 0.7134], ["Zr", 0.9556, 0.2586, 0.8089], ["O", 0.0615, 0.969, 0.71], ["O", 0.5068, 0.0236, 0.9614], ["O", 0.4852, 0.1877, 0.7122], ["N", 0.6354, 0.3587, 0.8474], ["O", 0.3008, 0.6681, 0.6613], ["Zr", 0.4338, 0.2065, 0.8706], ["O", 0.3067, 0.6807, 0.7725], ["O", 0.9885, 0.6695, 0.7223], ["O", 0.788, 0.5381, 0.9036], ["O", 0.7903, 0.1853, 0.7842], ["O", 0.3594, 0.6894, 0.9592], ["N", 0.8785, 0.8082, 0.8403], ["Zr", 0.4013, 0.4948, 0.8753], ["O", 0.3833, 0.3387, 0.8435], ["Zr", 0.8267, 0.517, 0.695], ["O", 0.4873, 0.4556, 0.9621], ["Zr", 0.3733, 0.0208, 0.6857], ["Y", 0.1648, 0.5196, 0.9364], ["Zr", 0.1778, 0.3528, 0.7496], ["Y", 0.4632, 0.8683, 0.7505], ["O", 0.6575, 0.0383, 0.7247], ["N", 0.5095, 0.9837, 0.6636], ["O", 0.9569, 0.5321, 0.8488], ["O", 0.9877, 0.5032, 0.6653], ["O", 0.0143, 0.0307, 0.959], ["Y", 0.3424, 0.5819, 0.8098], ["O", 0.3357, 0.1764, 0.663], ["O", 0.5641, 0.601, 0.9107], ["O", 0.8678, 0.6822, 0.663], ["Zr", 0.715, 0.8006, 0.8121], ["O", 0.0466, 0.1194, 0.904], ["Y", 0.5044, 0.3679, 0.6907], ["Zr", 0.2273, 0.1964, 0.9322], ["O", 0.491, 0.9053, 0.9097], ["O", 0.6715, 0.334, 0.9603], ["O", 0.3155, 0.7292, 0.8393], ["O", 0.681, 0.853, 0.9581], ["Zr", 0.7822, 0.381, 0.8754], ["O", 0.4605, 0.0143, 0.7846], ["O", 0.8213, 0.1555, 0.6649], ["Y", 0.0492, 0.871, 0.7525], ["Zr", 0.5163, 0.7511, 0.9272], ["Zr", 0.9438, 0.6792, 0.8231], ["O", 0.1783, 0.3359, 0.9552], ["O", 0.2607, 0.0693, 0.8418], ["Zr", 0.9671, 0.6828, 0.9346], ["O", 0.642, 0.8665, 0.7723], ["O", 0.0888, 0.752, 0.7897], ["O", 0.3006, 0.3879, 0.7857], ["Y", 0.8279, 0.0447, 0.7518], ["O", 0.079, 0.4394, 0.7888], ["N", 0.296, 0.8901, 0.7222], ["N", 0.3937, 0.3322, 0.9037], ["O", 0.0012, 0.0268, 0.6573], ["O", 0.1576, 0.7152, 0.9105], ["O", 0.265, 0.0526, 0.9018], ["O", 0.7702, 0.551, 0.8012], ["O", 0.7865, 0.8837, 0.715], ["Y", 0.6389, 0.0038, 0.8718], ["O", 0.3239, 0.1352, 0.9597], ["Y", 0.0918, 0.5959, 0.7589], ["O", 0.8267, 0.1489, 0.9603], ["O", 0.9983, 0.5289, 0.9593], ["Y", 0.2123, 0.1911, 0.8104], ["Y", 0.2991, 0.9048, 0.8211], ["O", 0.5095, 0.2845, 0.7904], ["Zr", 0.6685, 0.1719, 0.9387], ["N", 0.3148, 0.351, 0.7196], ["Y", 0.6272, 0.1884, 0.8122], ["Y", 0.4024, 0.1357, 0.7557], ["Zr", 0.1578, 0.6283, 0.8697], ["Y", 0.7486, 0.7094, 0.882], ["O", 0.8587, 0.3779, 0.7165], ["O", 0.6826, 0.3819, 0.6638], ["O", 0.854, 0.8347, 0.7725], ["Zr", 0.9592, 0.3186, 0.6891], ["O", 0.1444, 0.3457, 0.6643], ["O", 0.1881, 0.8711, 0.6615], ["O", 0.7134, 0.8425, 0.6595], ["O", 0.4916, 0.0584, 0.8489], ["O", 0.6928, 0.9448, 0.8313], ["Zr", 0.8579, 0.0122, 0.9329], ["Y", 0.0753, 0.9576, 0.8712], ["Y", 0.3475, 0.5468, 0.6906], ["O", 0.0202, 0.4429, 0.8972], ["O", 0.1233, 0.7927, 0.8537], ["Y", 0.0071, 0.26, 0.8773], ["O", 0.5604, 0.6138, 0.7885], ["N", 0.5589, 0.6221, 0.846], ["Zr", 0.5891, 0.4316, 0.9301], ["O", 0.0344, 0.1784, 0.7771], ["O", 0.8028, 0.1446, 0.9055], ["O", 0.2067, 0.4551, 0.8535], ["O", 0.3329, 0.6086, 0.9009], ["O", 0.0329, 0.162, 0.8373], ["Y", 0.1631, 0.7066, 0.6899], ["O", 0.4748, 0.5052, 0.6609], ["Y", 0.1585, 0.1742, 0.6891], ["O", 0.1586, 0.5054, 0.7209], ["O", 0.8029, 0.6393, 0.9599], ["O", 0.7153, 0.8762, 0.9005], ["Y", 0.3155, 0.9301, 0.9317]]}, "structure_after_r2scan": {"lattice_angstrom": [[9.567, 5.524, 0.0], [-9.567, 5.524, 0.0], [0.0, 0.0, 45.116]], "sites_fractional": [["Ga", 0.0001, 0.5021, 0.6228], ["Ga", 0.1699, 0.8408, 0.6211], ["Ga", 0.0005, 0.0055, 0.6174], ["Ga", 0.1652, 0.3376, 0.6226], ["Ga", 0.3316, 0.6697, 0.6214], ["Ga", 0.3358, 0.1693, 0.6212], ["Ga", 0.4983, 0.5022, 0.6212], ["Ga", 0.6717, 0.8327, 0.6196], ["Ga", 0.5043, 0.9983, 0.6226], ["Ga", 0.669, 0.3376, 0.6233], ["Ga", 0.837, 0.6665, 0.6212], ["Ga", 0.8306, 0.1647, 0.6232], ["N", 0.1638, 0.6695, 0.6077], ["N", 0.3389, 0.0043, 0.6073], ["N", 0.1711, 0.1739, 0.6074], ["N", 0.3305, 0.5018, 0.6074], ["N", 0.5024, 0.8312, 0.6072], ["N", 0.5023, 0.336, 0.608], ["N", 0.6695, 0.6644, 0.6073], ["N", 0.8325, 0.004, 0.6059], ["N", 0.6678, 0.1703, 0.6086], ["N", 0.8354, 0.5009, 0.6077], ["N", 0.001, 0.8361, 0.6069], ["N", 0.9976, 0.3342, 0.6087], ["Ga", 0.1658, 0.6666, 0.5645], ["Ga", 0.3346, 0.0007, 0.5644], ["Ga", 0.1685, 0.169, 0.5641], ["Ga", 0.3326, 0.5001, 0.5644], ["Ga", 0.5, 0.833, 0.5643], ["Ga", 0.5009, 0.3337, 0.5647], ["Ga", 0.6671, 0.666, 0.5641], ["Ga", 0.8326, 0.0012, 0.5634], ["Ga", 0.6669, 0.1674, 0.5652], ["Ga", 0.8336, 0.4997, 0.5645], ["Ga", 0.0002, 0.8329, 0.5639], ["Ga", 0.9994, 0.3333, 0.565], ["N", 0.0, 0.5, 0.5501], ["N", 0.1667, 0.8333, 0.5501], ["N", 0.0, 0.0, 0.5501], ["N", 0.1667, 0.3333, 0.5501], ["N", 0.3333, 0.6667, 0.5501], ["N", 0.3333, 0.1667, 0.5501], ["N", 0.5, 0.5, 0.5501], ["N", 0.6667, 0.8333, 0.5501], ["N", 0.5, 0.0, 0.5501], ["N", 0.6667, 0.3333, 0.5501], ["N", 0.8333, 0.6667, 0.5501], ["N", 0.8333, 0.1667, 0.5501], ["Ga", 0.0, 0.5, 0.5068], ["Ga", 0.1667, 0.8333, 0.5068], ["Ga", 0.0, 0.0, 0.5068], ["Ga", 0.1667, 0.3333, 0.5068], ["Ga", 0.3333, 0.6667, 0.5068], ["Ga", 0.3333, 0.1667, 0.5068], ["Ga", 0.5, 0.5, 0.5068], ["Ga", 0.6667, 0.8333, 0.5068], ["Ga", 0.5, 0.0, 0.5068], ["Ga", 0.6667, 0.3333, 0.5068], ["Ga", 0.8333, 0.6667, 0.5068], ["Ga", 0.8333, 0.1667, 0.5068], ["N", 0.1667, 0.6667, 0.4926], ["N", 0.3333, 1.0, 0.4926], ["N", 0.1667, 0.1667, 0.4926], ["N", 0.3333, 0.5, 0.4926], ["N", 0.5, 0.8333, 0.4926], ["N", 0.5, 0.3333, 0.4926], ["N", 0.6667, 0.6667, 0.4926], ["N", 0.8333, 1.0, 0.4926], ["N", 0.6667, 0.1667, 0.4926], ["N", 0.8333, 0.5, 0.4926], ["N", 0.0, 0.8333, 0.4926], ["N", 1.0, 0.3333, 0.4926], ["Ga", 0.1667, 0.6667, 0.4492], ["Ga", 0.3333, 1.0, 0.4492], ["Ga", 0.1667, 0.1667, 0.4492], ["Ga", 0.3333, 0.5, 0.4492], ["Ga", 0.5, 0.8333, 0.4492], ["Ga", 0.5, 0.3333, 0.4492], ["Ga", 0.6667, 0.6667, 0.4492], ["Ga", 0.8333, 1.0, 0.4492], ["Ga", 0.6667, 0.1667, 0.4492], ["Ga", 0.8333, 0.5, 0.4492], ["Ga", 0.0, 0.8333, 0.4492], ["Ga", 1.0, 0.3333, 0.4492], ["N", 0.0, 0.5, 0.435], ["N", 0.1667, 0.8333, 0.435], ["N", 0.0, 0.0, 0.435], ["N", 0.1667, 0.3333, 0.435], ["N", 0.3333, 0.6667, 0.435], ["N", 0.3333, 0.1667, 0.435], ["N", 0.5, 0.5, 0.435], ["N", 0.6667, 0.8333, 0.435], ["N", 0.5, 0.0, 0.435], ["N", 0.6667, 0.3333, 0.435], ["N", 0.8333, 0.6667, 0.435], ["N", 0.8333, 0.1667, 0.435], ["Ga", 0.0, 0.5, 0.3916], ["Ga", 0.1667, 0.8333, 0.3916], ["Ga", 0.0, 0.0, 0.3916], ["Ga", 0.1667, 0.3333, 0.3916], ["Ga", 0.3333, 0.6667, 0.3916], ["Ga", 0.3333, 0.1667, 0.3916], ["Ga", 0.5, 0.5, 0.3916], ["Ga", 0.6667, 0.8333, 0.3916], ["Ga", 0.5, 0.0, 0.3916], ["Ga", 0.6667, 0.3333, 0.3916], ["Ga", 0.8333, 0.6667, 0.3916], ["Ga", 0.8333, 0.1667, 0.3916], ["N", 0.1667, 0.6667, 0.3774], ["N", 0.3333, 1.0, 0.3774], ["N", 0.1667, 0.1667, 0.3774], ["N", 0.3333, 0.5, 0.3774], ["N", 0.5, 0.8333, 0.3774], ["N", 0.5, 0.3333, 0.3774], ["N", 0.6667, 0.6667, 0.3774], ["N", 0.8333, 1.0, 0.3774], ["N", 0.6667, 0.1667, 0.3774], ["N", 0.8333, 0.5, 0.3774], ["N", 0.0, 0.8333, 0.3774], ["N", 1.0, 0.3333, 0.3774], ["H", 0.3333, 1.0, 0.3548], ["H", 0.1667, 0.1667, 0.3548], ["H", 0.3333, 0.5, 0.3548], ["H", 0.5, 0.8333, 0.3548], ["H", 0.6667, 0.6667, 0.3548], ["H", 0.6667, 0.1667, 0.3548], ["H", 0.8333, 0.5, 0.3548], ["H", 0.0, 0.8333, 0.3548], ["H", 1.0, 0.3333, 0.3548], ["Ga", 0.9956, 0.5003, 0.0001], ["Ga", 0.1598, 0.8289, 0.0004], ["Ga", 0.0014, 0.9985, 0.9997], ["Ga", 0.1682, 0.3287, 0.9976], ["Ga", 0.3357, 0.6674, 0.0003], ["Ga", 0.3345, 0.1624, 0.0005], ["Ga", 0.4983, 0.4954, 0.0011], ["Ga", 0.6666, 0.8319, 0.9999], ["Ga", 0.499, 0.9988, 0.0015], ["Ga", 0.6667, 0.3345, 0.0016], ["Ga", 0.8279, 0.6644, 0.0013], ["Ga", 0.8352, 0.1624, 0.0013], ["N", 0.1668, 0.6649, 0.0141], ["N", 0.33, 0.9942, 0.0145], ["N", 0.1681, 0.1656, 0.0139], ["N", 0.3305, 0.4971, 0.0136], ["N", 0.5012, 0.8333, 0.0144], ["N", 0.4985, 0.3286, 0.0153], ["N", 0.6621, 0.6651, 0.0149], ["N", 0.834, 0.9961, 0.0147], ["N", 0.6683, 0.1663, 0.0144], ["N", 0.8317, 0.4992, 0.0154], ["N", 0.9964, 0.8318, 0.0148], ["N", 0.0023, 0.3332, 0.0128], ["Ga", 0.1669, 0.6667, 0.0573], ["Ga", 0.3326, 0.9992, 0.0576], ["Ga", 0.1668, 0.167, 0.0571], ["Ga", 0.3324, 0.4992, 0.057], ["Ga", 0.5004, 0.8332, 0.0576], ["Ga", 0.4997, 0.3326, 0.058], ["Ga", 0.6661, 0.6668, 0.0577], ["Ga", 0.8335, 0.999, 0.0576], ["Ga", 0.667, 0.1668, 0.0577], ["Ga", 0.8334, 0.5001, 0.058], ["Ga", 0.9996, 0.8336, 0.0576], ["Ga", 0.0012, 0.3338, 0.0568], ["N", 0.0, 0.5, 0.0718], ["N", 0.1667, 0.8333, 0.0718], ["N", 0.0, 0.0, 0.0718], ["N", 0.1667, 0.3333, 0.0718], ["N", 0.3333, 0.6667, 0.0718], ["N", 0.3333, 0.1667, 0.0718], ["N", 0.5, 0.5, 0.0718], ["N", 0.6667, 0.8333, 0.0718], ["N", 0.5, 0.0, 0.0718], ["N", 0.6667, 0.3333, 0.0718], ["N", 0.8333, 0.6667, 0.0718], ["N", 0.8333, 0.1667, 0.0718], ["Ga", 0.0, 0.5, 0.1151], ["Ga", 0.1667, 0.8333, 0.1151], ["Ga", 0.0, 0.0, 0.1151], ["Ga", 0.1667, 0.3333, 0.1151], ["Ga", 0.3333, 0.6667, 0.1151], ["Ga", 0.3333, 0.1667, 0.1151], ["Ga", 0.5, 0.5, 0.1151], ["Ga", 0.6667, 0.8333, 0.1151], ["Ga", 0.5, 0.0, 0.1151], ["Ga", 0.6667, 0.3333, 0.1151], ["Ga", 0.8333, 0.6667, 0.1151], ["Ga", 0.8333, 0.1667, 0.1151], ["N", 0.1667, 0.6667, 0.1293], ["N", 0.3333, 1.0, 0.1293], ["N", 0.1667, 0.1667, 0.1293], ["N", 0.3333, 0.5, 0.1293], ["N", 0.5, 0.8333, 0.1293], ["N", 0.5, 0.3333, 0.1293], ["N", 0.6667, 0.6667, 0.1293], ["N", 0.8333, 1.0, 0.1293], ["N", 0.6667, 0.1667, 0.1293], ["N", 0.8333, 0.5, 0.1293], ["N", 0.0, 0.8333, 0.1293], ["N", 1.0, 0.3333, 0.1293], ["Ga", 0.1667, 0.6667, 0.1727], ["Ga", 0.3333, 1.0, 0.1727], ["Ga", 0.1667, 0.1667, 0.1727], ["Ga", 0.3333, 0.5, 0.1727], ["Ga", 0.5, 0.8333, 0.1727], ["Ga", 0.5, 0.3333, 0.1727], ["Ga", 0.6667, 0.6667, 0.1727], ["Ga", 0.8333, 1.0, 0.1727], ["Ga", 0.6667, 0.1667, 0.1727], ["Ga", 0.8333, 0.5, 0.1727], ["Ga", 0.0, 0.8333, 0.1727], ["Ga", 1.0, 0.3333, 0.1727], ["N", 0.0, 0.5, 0.1869], ["N", 0.1667, 0.8333, 0.1869], ["N", 0.0, 0.0, 0.1869], ["N", 0.1667, 0.3333, 0.1869], ["N", 0.3333, 0.6667, 0.1869], ["N", 0.3333, 0.1667, 0.1869], ["N", 0.5, 0.5, 0.1869], ["N", 0.6667, 0.8333, 0.1869], ["N", 0.5, 0.0, 0.1869], ["N", 0.6667, 0.3333, 0.1869], ["N", 0.8333, 0.6667, 0.1869], ["N", 0.8333, 0.1667, 0.1869], ["Ga", 0.0, 0.5, 0.2303], ["Ga", 0.1667, 0.8333, 0.2303], ["Ga", 0.0, 0.0, 0.2303], ["Ga", 0.1667, 0.3333, 0.2303], ["Ga", 0.3333, 0.6667, 0.2303], ["Ga", 0.3333, 0.1667, 0.2303], ["Ga", 0.5, 0.5, 0.2303], ["Ga", 0.6667, 0.8333, 0.2303], ["Ga", 0.5, 0.0, 0.2303], ["Ga", 0.6667, 0.3333, 0.2303], ["Ga", 0.8333, 0.6667, 0.2303], ["Ga", 0.8333, 0.1667, 0.2303], ["N", 0.1667, 0.6667, 0.2445], ["N", 0.3333, 1.0, 0.2445], ["N", 0.1667, 0.1667, 0.2445], ["N", 0.3333, 0.5, 0.2445], ["N", 0.5, 0.8333, 0.2445], ["N", 0.5, 0.3333, 0.2445], ["N", 0.6667, 0.6667, 0.2445], ["N", 0.8333, 1.0, 0.2445], ["N", 0.6667, 0.1667, 0.2445], ["N", 0.8333, 0.5, 0.2445], ["N", 0.0, 0.8333, 0.2445], ["N", 1.0, 0.3333, 0.2445], ["H", 0.3333, 1.0, 0.2671], ["H", 0.1667, 0.1667, 0.2671], ["H", 0.3333, 0.5, 0.2671], ["H", 0.5, 0.8333, 0.2671], ["H", 0.6667, 0.6667, 0.2671], ["H", 0.6667, 0.1667, 0.2671], ["H", 0.8333, 0.5, 0.2671], ["H", 0.0, 0.8333, 0.2671], ["H", 1.0, 0.3333, 0.2671], ["N", 0.5872, 0.2152, 0.9034], ["Zr", 0.553, 0.4375, 0.8146], ["Zr", 0.891, 0.8516, 0.6825], ["O", 0.8136, 0.2225, 0.8476], ["O", 0.9379, 0.801, 0.9066], ["Y", 0.6485, 0.6807, 0.7448], ["O", 0.2004, 0.0214, 0.7778], ["O", 0.6823, 0.537, 0.715], ["O", 0.0081, 0.2, 0.7193], ["O", 0.1331, 0.8169, 0.9599], ["Zr", 0.6257, 0.9163, 0.6889], ["O", 0.4999, 0.7287, 0.7135], ["Zr", 0.9505, 0.2405, 0.8094], ["O", 0.0578, 0.9573, 0.7106], ["O", 0.5024, 0.0109, 0.9603], ["O", 0.4825, 0.1801, 0.7127], ["N", 0.6206, 0.339, 0.8482], ["O", 0.303, 0.6616, 0.6614], ["Zr", 0.421, 0.185, 0.8703], ["O", 0.2962, 0.6566, 0.7706], ["O", 0.9906, 0.6614, 0.7218], ["O", 0.7697, 0.5139, 0.9054], ["O", 0.785, 0.1683, 0.785], ["O", 0.3487, 0.6737, 0.9589], ["N", 0.8655, 0.7871, 0.8397], ["Zr", 0.387, 0.4729, 0.8744], ["O", 0.37, 0.3176, 0.8433], ["Zr", 0.8284, 0.5092, 0.6946], ["O", 0.4978, 0.4734, 0.9615], ["Zr", 0.3769, 0.0156, 0.6856], ["Y", 0.1534, 0.5004, 0.936], ["Zr", 0.1755, 0.3387, 0.7496], ["Y", 0.4582, 0.849, 0.7514], ["O", 0.6521, 0.0236, 0.7251], ["N", 0.5119, 0.9765, 0.6636], ["O", 0.94, 0.5131, 0.849], ["O", 0.9892, 0.4972, 0.6653], ["O", 0.0075, 0.0173, 0.9588], ["Y", 0.3268, 0.5616, 0.8094], ["O", 0.337, 0.171, 0.663], ["O", 0.5501, 0.5759, 0.9084], ["O", 0.8691, 0.6765, 0.6628], ["Zr", 0.7012, 0.7799, 0.8125], ["O", 0.0289, 0.0957, 0.9036], ["Y", 0.5047, 0.3604, 0.6912], ["Zr", 0.2101, 0.1701, 0.9317], ["O", 0.4718, 0.8684, 0.9082], ["O", 0.6642, 0.3272, 0.9602], ["O", 0.301, 0.7086, 0.8387], ["O", 0.6698, 0.839, 0.9584], ["Zr", 0.7689, 0.3622, 0.8758], ["O", 0.4545, 0.9928, 0.7851], ["O", 0.828, 0.1574, 0.6646], ["Y", 0.0404, 0.8526, 0.7528], ["Zr", 0.5055, 0.7245, 0.927], ["Zr", 0.9306, 0.659, 0.822], ["O", 0.1732, 0.3213, 0.9554], ["O", 0.2495, 0.0489, 0.842], ["Zr", 0.9608, 0.6692, 0.9344], ["O", 0.6407, 0.8526, 0.7724], ["O", 0.0774, 0.7271, 0.7888], ["O", 0.2957, 0.3694, 0.7861], ["Y", 0.823, 0.0322, 0.7519], ["O", 0.0736, 0.4207, 0.7887], ["N", 0.3027, 0.8852, 0.7217], ["N", 0.3761, 0.3094, 0.9035], ["O", 0.0001, 0.017, 0.6577], ["O", 0.1487, 0.6956, 0.91], ["O", 0.2492, 0.0304, 0.9024], ["O", 0.756, 0.5233, 0.8014], ["O", 0.7818, 0.8716, 0.7155], ["Y", 0.6242, 0.9811, 0.8725], ["O", 0.3305, 0.1438, 0.9598], ["Y", 0.0771, 0.5706, 0.758], ["O", 0.8227, 0.1381, 0.9605], ["O", 0.9909, 0.5157, 0.9595], ["Y", 0.2041, 0.1703, 0.81], ["Y", 0.287, 0.8864, 0.8208], ["O", 0.4938, 0.2582, 0.7914], ["Zr", 0.6657, 0.1653, 0.9395], ["N", 0.3135, 0.3405, 0.7198], ["Y", 0.6193, 0.1693, 0.8126], ["Y", 0.3964, 0.1123, 0.7556], ["Zr", 0.1429, 0.6079, 0.8692], ["Y", 0.7371, 0.6863, 0.8817], ["O", 0.862, 0.3736, 0.7173], ["O", 0.6822, 0.3745, 0.6638], ["O", 0.8454, 0.8078, 0.7729], ["Zr", 0.9638, 0.3141, 0.6898], ["O", 0.1469, 0.338, 0.6644], ["O", 0.1898, 0.8664, 0.6616], ["O", 0.713, 0.837, 0.6595], ["O", 0.4798, 0.0381, 0.8489], ["O", 0.6793, 0.9239, 0.8321], ["Zr", 0.8445, 0.9932, 0.9329], ["Y", 0.0606, 0.9388, 0.8701], ["Y", 0.3425, 0.533, 0.6903], ["O", 0.0046, 0.422, 0.8974], ["O", 0.109, 0.7723, 0.8528], ["Y", 0.9933, 0.2397, 0.8773], ["O", 0.5506, 0.5959, 0.7878], ["N", 0.5452, 0.6021, 0.8451], ["Zr", 0.5662, 0.4072, 0.9295], ["O", 0.03, 0.162, 0.7772], ["O", 0.7892, 0.1214, 0.9061], ["O", 0.1888, 0.4341, 0.8526], ["O", 0.3177, 0.5812, 0.901], ["O", 0.0238, 0.1407, 0.8376], ["Y", 0.1671, 0.7029, 0.69], ["O", 0.4762, 0.4986, 0.6611], ["Y", 0.1569, 0.162, 0.6893], ["O", 0.1536, 0.4897, 0.72], ["O", 0.8172, 0.6529, 0.9614], ["O", 0.7038, 0.8521, 0.9011], ["Y", 0.3119, 0.9089, 0.9297]]}, "definitions": "The barrier for holes is the channel's valence edge less the insulator's, and that for electrons is the insulator's conduction edge less the channel's. By our own rule, the glass's valence edge passes over one filled level for every 20 anions, which in oxides usually puts it 0.2 to 0.7 eV under the highest, and with nitrogen can put it further. Its conduction edge passes over up to as many empty levels that are spread over fewer than ten atoms.", "run_times": ["r²SCAN and HSE06 on the channel's crystal (4 atoms): 11 s on 16 vCPUs (Intel Xeon).", "melt, quench and vibrations of the glass with PET-MAD, 6 runs (96 atoms): 1,442 to 2,959 s each on 4 vCPUs (AMD EPYC).", "r²SCAN relaxation of the glass in the DFT code, 6 runs (96 atoms): 143 to 380 s each on 16 vCPUs (AMD EPYC, Intel Xeon).", "levels of the glass in the DFT code, once with HSE06 and twice with dielectric-dependent PBE0, 6 runs (96 atoms): 178 to 672 s each on 16 vCPUs (AMD EPYC, Intel Xeon).", "melt and quench of the insulator on the channel with PET-MAD, 10 runs (283 atoms): 654 to 1,534 s each on 16 vCPUs (AMD EPYC, Intel Xeon).", "r²SCAN relaxation of the stack in the DFT code, 10 runs (373 atoms): 397 to 1,052 s each on 16 vCPUs (AMD EPYC, Intel Xeon)."]}